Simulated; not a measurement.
{"formula": "Y2Pt4Zn3Ga", "space_group": "P-4m2", "property": "electric field gradients and quadrupole couplings", "method": {"name": "r²SCAN", "program": "dft", "known_error": "These runs use's own PAW data, which differ from the ground state's."}, "notes": ["The gradients are for atoms at rest. Vzz is the tensor's principal value of largest size. A coupling is the size of eQVzz/h, for the isotope's tabulated quadrupole moment Q (Stone, IAEA, INDC(NDS)-0833, 2021). A site's number counts its element's sites in the structure's order.", "Spin–orbit coupling is left out, which can move the gradients at and beside Pt. In our tests it moved some heavy elements' by next to nothing, and Bi's in Bi₂Se₃ by over half."], "caution": "Some of these results are doubtful; see the notes after them.", "structure": {"cell": {"a": 4.088, "c": 10.824}, "sites": [["Y", "2g", 0, 0.5, 0.2404], ["Pt", "1a", 0, 0, 0], ["Pt", "1b", 0.5, 0.5, 0], ["Pt", "2g", 0, 0.5, 0.6396], ["Zn", "1c", 0.5, 0.5, 0.5], ["Zn", "2g", 0, 0.5, 0.8657], ["Ga", "1d", 0, 0, 0.5]], "relaxed_in": "r²SCAN", "starting_structure": "a calculated one from the Alexandria database"}, "values": {"sites": {"Y": {"Vzz_1e21_V_per_m2": 3.73, "asymmetry": 0.03}, "Pt1": {"Vzz_1e21_V_per_m2": 15.5, "asymmetry": 0.0, "Vzz_axis": "along c"}, "Pt2": {"Vzz_1e21_V_per_m2": 15.5, "asymmetry": 0.0, "Vzz_axis": "along c"}, "Pt3": {"Vzz_1e21_V_per_m2": -11.6, "asymmetry": 0.52, "Vzz_axis": "along c (towards a neighbouring Zn)"}, "Zn1": {"Vzz_1e21_V_per_m2": -1.35, "asymmetry": 0.0, "isotope": "67Zn", "quadrupole_coupling_size_MHz": 4.0, "highest_NQR_line_MHz": 1.2}, "Zn2": {"Vzz_1e21_V_per_m2": -5.1, "asymmetry": 0.01, "isotope": "67Zn", "quadrupole_coupling_size_MHz": 15.0, "highest_NQR_line_MHz": 4.51}, "Ga": {"Vzz_1e21_V_per_m2": -2.53, "asymmetry": 0.0, "isotope": "69Ga", "quadrupole_coupling_size_MHz": 10.4, "highest_NQR_line_MHz": 5.22}}}, "ground_state": {"method": "r²SCAN", "program": "dft", "energy_above_hull_meV_per_atom": 62, "magnetic_order": "none"}, "notes_on_the_results": {"notes": ["By Löwdin's projections in the DFT code, Pt1's d orbitals hold 9.19 electrons, and dxy + dx²−y² − (dxz + dyz)/2 − dz² is −0.03, with z along the axis of Vzz; Pt2's d orbitals hold 9.19 electrons, and dxy + dx²−y² − (dxz + dyz)/2 − dz² is −0.03, with z along the axis of Vzz; Pt3's d orbitals hold 9.18 electrons, and dxy + dx²−y² − (dxz + dyz)/2 − dz² is +0.01, with z along the axis of Vzz. These counts move charge from anions to cations, so they compare only between sites with like neighbours, and to about 0.03 electron. A positive imbalance makes Vzz more positive, but uneven p orbitals, which aren't counted, often outweigh it.", "The gradient at Pt1, Pt2 and Pt3 is what is left of large parts that cancel.", "At Y, Zn1, Zn2 and Ga, a coarser mesh of k-points may change the gradient by up to a quarter, or by 0.04 × 10²¹ V/m² where it is small.", "We haven't compared a gradient at Pt1, Pt2 and Pt3 with measurement, so the known error doesn't cover it."]}, "run_times": {"this_property": ["r²SCAN single point with electric field gradients (10 atoms, 2,250 k-points): 2.2 min on 4 vCPUs (Intel Xeon).", "r²SCAN single point with electric field gradients on a coarser k-mesh as a check (10 atoms, 968 k-points): 45 s on 4 vCPUs (Intel Xeon).", "r²SCAN single point (10 atoms, 486 k-points): 59 s on 4 vCPUs (Intel Xeon).", "Together these used 16 vCPU-minutes."]}}